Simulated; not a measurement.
{"formula": "TlBaVF6", "space_group": "P3m1", "property": "magnetic ground state among collinear orders", "method": {"name": "r²SCAN+U (U = 1 eV on V)", "program": "dft", "known_error": "On oxides and halides with a U in our tests, it told rightly whether a magnet has a net moment or is an antiferromagnet in 158 of 184, missed measured ordered moments by 0.3 μB on average, and gave an order to 10 of 11 that really have none. Its competing phases and elements may have used any of our builds. Put on one zero, their energies agreed within 0.13 meV per atom in nine of ten, but about one magnetic run in fifty ended in another state."}, "notes": ["The moments are spins alone, and a site's is that within a sphere whose radius is about 0.4 of its atom's shortest bond.", "The values with spin–orbit coupling rest on a further run, with no atom moved and the spins started along c. All the others leave it out.", "In our tests on five chlorides and bromides, the gap in r²SCAN with a U was up to 1.5 eV too narrow. We have tested no fluoride, whose gap may be several eV too narrow."], "caution": "Some of these results are doubtful; see the notes after them.", "values": {"magnetic_order": "ferromagnetic", "kind_of_order_is_decided_in_this_method": false, "net_moment_μB_per_formula_unit": 2.0, "magnetisation_T": 0.17, "site_moments_μB": {"V": 1.53}, "with_spin_orbit": {"sizes_of_spin_moments_μB": {"V": 1.53}, "net_spin_moment_μB_per_formula_unit": 2.0}, "without_it_on_the_same_k_points": {"sizes_of_spin_moments_μB": {"V": 1.53}, "net_spin_moment_μB_per_formula_unit": 2.0}, "list_of_orders": [{"order": "spins opposed in none of the V–V pairs at 4.60 Å and 2/3 at 5.81 Å", "energy_meV_per_magnetic_atom": -0.2}, {"order": "spins opposed in all of the V–V pairs at 4.60 Å and 2/3 at 5.81 Å", "energy_meV_per_magnetic_atom": -0.1}, {"order": "parallel spins", "energy_meV_per_magnetic_atom": 0}, {"order": "spins opposed in all of the V–V pairs at 4.60 Å and none at 5.81 Å", "energy_meV_per_magnetic_atom": 0.0}]}, "structure": {"cell": {"a": 5.815, "c": 4.604}, "sites": [["Tl", "1a", 0, 0, 0], ["Ba", "1b", "1/3", "2/3", 0.4405], ["V", "1c", "2/3", "1/3", 0.7432], ["F", "3d", 0.4988, 0.5012, 0.9566], ["F", "3d", 0.8249, 0.1751, 0.5027]], "relaxed_in": "r²SCAN+U (U = 1 eV on V)", "starting_structure": "a calculated one from the Alexandria database"}, "ground_state": {"method": "r²SCAN+U", "program": "dft", "energy_above_hull_meV_per_atom": 0}, "notes_on_the_results": {"notes": ["By their coarse meshes of k-points, the list's energies can be several meV off.", "The lowest orders that were compared lie within 1 meV per magnetic atom of each other, so in this method the crystal would order only below about 10 K, if at all, unless other pairs of spins couple more strongly.", "The magnetic order is undecided, since the lowest states are too close to rank with confidence. One of them has opposed spins and no net moment, and the values are for another.", "No state is clearly lower than this one, of those found from five collinear starts. The list's distances and energies, per V, are from rougher runs with fewer k-points, on the structure relaxed from parallel spins. With the full k-points, and relaxed only where that promised a gain, the best other state lies 0.2 meV per V lower. That is so slight that parallel spins are shown by convention. In the rougher runs, an opposed order at −0.1 meV per V has a gap in r²SCAN+U that is 0.08 eV wider than parallel spins'. The list leaves out the state without moments, which lies at +2197.", "The electrons with a U may settle in several states, and this is the lowest that a search found in this cell."]}}